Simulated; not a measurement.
{"formula": "VP4O12", "space_group": "P2_1", "property": "band gap", "method": {"name": "HSE06, without phonons or spin–orbit coupling", "program": "dft", "known_error": "In our tests on seven magnetic oxides of Ti or V, HSE06's gap was 0.9 to 2.2 eV wider than the measured one."}, "notes": ["The least direct gap is taken within one spin.", "Excitations within a partly filled d shell can absorb light far below this gap.", "Coordinates of k are in the reciprocal axes of the conventional cell.", "The remaining notes are on the crystal's structure and ground state.", "r²SCAN+U can choose the wrong magnetic order, or give one to a crystal that really has none.", "A U can give moments to a compound with one d electron that really has none, as it does the metal SrVO₃, and VO₂, whose ions really pair."], "caution": "The crystal's structure or ground state is in some doubt; see the notes after the results.", "values": {"band_gap_eV": 3.08, "gap_type": "indirect", "valence_top_at": "zone-boundary point k = (0.5, 0, 0)", "conduction_bottom_at": "zone-boundary point k = (0, 0, 0.5)", "least_direct_gap_eV": 3.14, "least_direct_gap_at": "zone-boundary point k = (0.5, 0, 0)", "sizes_of_the_largest_moments_within_atomic_spheres_μB": {"V": 0.8}}, "structure": {"cell": {"a": 5.126, "b": 13.47, "c": 7.275, "beta": 101.19}, "sites": [["V", "2a", 0.0034, -0.0005, 0.0054], ["P", "2a", 0.2811, 0.5947, 0.3723], ["P", "2a", 0.3802, 0.9479, 0.4038], ["P", "2a", 0.4745, 0.3623, 0.9333], ["P", "2a", 0.48, 0.138, 0.9419], ["O", "2a", 0.1315, 0.6823, 0.4038], ["O", "2a", 0.1327, 0.5118, 0.2455], ["O", "2a", 0.1442, 0.9887, 0.2601], ["O", "2a", 0.2057, 0.3776, 0.9803], ["O", "2a", 0.2133, 0.1223, 0.9916], ["O", "2a", 0.2932, 0.5802, 0.9457], ["O", "2a", 0.302, 0.9233, 0.9603], ["O", "2a", 0.3324, 0.9008, 0.5728], ["O", "2a", 0.4224, 0.542, 0.5594], ["O", "2a", 0.4411, 0.7509, 0.0285], ["O", "2a", 0.4596, 0.3773, 0.7161], ["O", "2a", 0.4666, 0.1186, 0.7266]], "relaxed_in": "r²SCAN+U (U = 1 eV on V)", "starting_structure": "a calculated one from the Alexandria database"}, "ground_state": {"method": "r²SCAN+U", "program": "dft", "energy_above_hull_meV_per_atom": 20, "band_gap_eV": 1.41, "magnetic_order": "ferromagnetic", "kind_of_order_is_decided_in_this_method": false}, "notes_on_the_results": {"notes": ["Both edges belong to the majority spin.", "The remaining notes are on the crystal's structure and ground state.", "The magnetic order is undecided, since the lowest states are too close to rank with confidence.", "The gap depends on the order: in r²SCAN+U and on the same k-points, another state, with opposed spins and no net moment, has a gap that is 0.24 eV wider."]}, "run_times": {"this_property": ["HSE06 single point with band energies (34 atoms, 18 k-points, bands at 6 k-points, spin-polarised): 2.2 min on 16 vCPUs (AMD EPYC)."]}}